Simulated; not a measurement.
{"formula": "PtAu5", "space_group": "Cmmm", "property": "electric field gradients and quadrupole couplings", "method": {"name": "r²SCAN", "program": "dft", "known_error": "These runs use's own PAW data, which differ from the ground state's."}, "notes": ["The gradients are for atoms at rest. Vzz is the tensor's principal value of largest size. A coupling is the size of eQVzz/h, for the isotope's tabulated quadrupole moment Q (Stone, IAEA, INDC(NDS)-0833, 2021). A site's number counts its element's sites in the structure's order.", "Spin–orbit coupling is left out, which can move the gradients at and beside Pt and Au. In our tests it moved some heavy elements' by next to nothing, and Bi's in Bi₂Se₃ by over half."], "caution": "Some of these results are doubtful; see the notes after them.", "structure": {"cell": {"a": 4.166, "b": 12.036, "c": 4.094}, "sites": [["Pt", "2a", 0, 0, 0], ["Au", "2c", 0.5, 0, 0.5], ["Au", "4i", 0, 0.3342, 0], ["Au", "4j", 0, 0.1645, 0.5]], "relaxed_in": "r²SCAN", "starting_structure": "a calculated one from the Alexandria database"}, "values": {"sites": {"Pt": {"Vzz_1e21_V_per_m2": null}, "Au1": {"Vzz_1e21_V_per_m2": 6.18, "asymmetry": 0.08, "Vzz_axis": "along b", "isotope": "197Au", "quadrupole_coupling_size_MHz": 81.7, "highest_NQR_line_MHz": 40.9}, "Au2": {"Vzz_1e21_V_per_m2": 4.18, "asymmetry": 0.07, "Vzz_axis": "along c", "isotope": "197Au", "quadrupole_coupling_size_MHz": 55.2, "highest_NQR_line_MHz": 27.6}, "Au3": {"Vzz_1e21_V_per_m2": 3.48, "asymmetry": 0.36, "Vzz_axis": "along a", "isotope": "197Au", "quadrupole_coupling_size_MHz": 46.1, "highest_NQR_line_MHz": 23.5}}}, "ground_state": {"method": "r²SCAN", "program": "dft", "energy_above_hull_meV_per_atom": 13, "magnetic_order": "none"}, "notes_on_the_results": {"notes": ["In 10²¹ V/m², Vzz comes out as −0.96 (asymmetry 0.44) at Pt. That isn't given as a value, since it changes much with the k-points.", "At Au2, a coarser mesh of k-points changes the gradient by 5%.", "At Au3, a coarser mesh of k-points changes the gradient by 6%.", "By Löwdin's projections in the DFT code, Au1's d orbitals hold 9.74 electrons, and dxy + dx²−y² − (dxz + dyz)/2 − dz² is −0.01, with z along the axis of Vzz; Au2's d orbitals hold 9.76 electrons, and dxy + dx²−y² − (dxz + dyz)/2 − dz² is −0.01, with z along the axis of Vzz; Au3's d orbitals hold 9.76 electrons, and dxy + dx²−y² − (dxz + dyz)/2 − dz² is −0.01, with z along the axis of Vzz. These counts move charge from anions to cations, so they compare only between sites with like neighbours, and to about 0.03 electron. A positive imbalance makes Vzz more positive, but uneven p orbitals, which aren't counted, often outweigh it.", "The gradient at Au1, Au2 and Au3 is less sure than the known error says. Those of linear gold(I) were 11 to 38% too small, and those of square-planar gold(III) up to 1.9 mm/s off, most of all where the measured one is near zero."]}, "run_times": {"this_property": ["r²SCAN single point with electric field gradients (6 atoms, 3,900 k-points): 3.3 min on 4 vCPUs (Intel Xeon).", "r²SCAN single point with electric field gradients on a coarser k-mesh as a check (6 atoms, 1,920 k-points): 80 s on 4 vCPUs (Intel Xeon).", "r²SCAN single point (6 atoms, 864 k-points): 37 s on 4 vCPUs (AMD EPYC).", "Together these used 21 vCPU-minutes."]}}